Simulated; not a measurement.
{"material": "amorphous C₅₆H₂₁Si₁₈N₅ at 2.207 g/cm³", "family": "covalent amorphous films", "design": {"base": "C", "second": "N", "second_percent": 5, "third": "Si", "third_percent": 18, "fourth": "H", "fourth_percent": 21, "packing": 82}, "nominal_atomic_percent": {"C": 56.0, "H": 21.0, "N": 5.0, "Si": 18.0}, "method": "One cell of this glass, which learned potentials quenched from the melt and DFT then relaxed. One cell's values scatter about the glass's. Springs hindered gas molecules from forming while it was hot, and where there is Si they also hinder any O from bonding to C or H. The density is an input. So fast a quench leaves far more dangling bonds than a real film has, and the composition may really crystallise or unmix. VASP then calculated the cells in r²SCAN+rVV10 at one k-point, without spin. A cell counts as relaxed if no force is over 0.15 eV/Å. A learned potential proposes how the ions follow a strain or a field, and directions in which it slides are pinned. That can leave one cell's modulus a fifth too high. The moduli are Voigt's averages, an upper bound. Neighbours are counted within 0.4 Å of the sum of their covalent radii but not across four-membered rings, and their means are over the atoms other than hydrogen. The mean bond length averages each kind of bond's median, and leaves out bonds to hydrogen. The formation energy is from the elements' crystals and molecules, whose runs had their own cutoff and k-meshes, with no correction. The electrons' responses are plain r²SCAN's. The spectrum is of independent electrons on a finer mesh, with the empty bands raised by HSE06's shift. The index is at 633 nm, from ε∞ in a finite field, with that spectrum's dispersion. A defect's absorption can pull a cell's index below √ε∞.", "check_against_measurements": {"summary": "Against measurements on deposited films, at their measured densities, this method's mean error, and its root-mean-square error in a change, were: Young's modulus 15% high and 31% (9 cases, and 4 with no value); index 31% high and 76% (10 cases, and 7 with no value); dielectric constant κ 4% low and 23% (13 cases, and 1 with no value). Over amorphous materials of all sorts, they were 1% high and 2% for 50 bond lengths, and 1% high and 13% for 53 coordination numbers. The index did no better than predicting no change. No formation energy or thermal conductivity was compared.", "properties": {"Young's modulus": {"bar": "missed, with an error in a change of 31%, against a bar of 22% and 143% for predicting no change", "least_change_taken_as_resolved": "37%"}, "dielectric constant κ": {"bar": "missed, with an error in a change of 23%, against a bar of 15% and 40% for predicting no change", "least_change_taken_as_resolved": "27%"}, "mean bond length": {"bar": "missed, with an error in a change of 2.7% among films, against a bar of 2% and 22% for predicting no change", "least_change_taken_as_resolved": "4%"}, "mean coordination number": {"bar": "missed, with an error in a change of 13% (15% among films), against a bar of 10% and 69% for predicting no change", "least_change_taken_as_resolved": "17%"}}, "failed": {"refractive index": "an error in a change of 76%, against a bar of 3.5% and 18% for predicting no change"}}, "atoms_in_the_cell": {"C": 64, "H": 24, "N": 6, "Si": 21}, "density_g_per_cm3": 2.207, "youngs_modulus_gpa": 180.136, "mean_coordination": 3.484, "mean_bond_length_angstrom": 1.667, "formation_energy_ev_per_atom": 0.122, "pressure_gpa": 0.818, "bulk_modulus_gpa": 115.777, "shear_modulus_gpa": 72.595, "failures": [], "structure_from_the_learned_potential": {"cubic_cell_side_angstrom": 10.334, "positions_angstrom": {"C": [[7.128, 4.792, 1.725], [4.956, 7.698, 8.583], [9.626, 9.282, 4.639], [1.142, 6.865, 4.285], [8.907, 3.817, 4.715], [4.735, 8.163, 7.369], [2.632, 5.822, 10.033], [9.06, 4.041, 9.327], [9.695, 7.735, 2.111], [7.612, 2.305, 7.898], [8.657, 9.941, 3.655], [5.31, 1.209, 1.39], [5.063, 0.201, 0.183], [6.249, 7.763, 4.499], [4.672, 1.997, 8.911], [8.74, 3.462, 6.054], [9.887, 3.902, 0.298], [3.624, 4.903, 9.596], [2.345, 4.553, 7.595], [1.026, 2.317, 1.455], [1.557, 5.68, 7.872], [7.297, 8.84, 1.52], [3.748, 6.002, 1.903], [1.54, 6.13, 9.212], [5.724, 6.147, 0.217], [8.194, 2.831, 9.023], [4.103, 3.91, 3.986], [3.496, 2.777, 4.582], [7.91, 3.709, 3.761], [4.034, 0.434, 5.814], [1.691, 6.932, 1.847], [7.199, 5.803, 0.597], [3.65, 10.016, 0.355], [2.485, 5.168, 5.294], [7.673, 7.342, 7.19], [2.066, 10.3, 3.187], [0.167, 3.053, 2.478], [7.273, 5.965, 7.745], [7.6, 2.868, 6.532], [0.541, 7.393, 1.33], [3.302, 4.063, 8.513], [4.804, 0.629, 2.734], [6.576, 3.425, 4.217], [5.868, 4.705, 2.271], [1.524, 6.202, 5.507], [8.2, 4.054, 2.335], [5.464, 7.462, 9.812], [2.475, 4.139, 6.241], [3.43, 6.285, 3.343], [4.934, 5.423, 1.398], [2.015, 6.793, 3.241], [2.781, 2.875, 5.801], [6.982, 10.109, 6.438], [5.357, 0.936, 9.219], [4.9, 4.867, 10.294], [9.367, 3.691, 1.724], [5.856, 0.191, 3.661], [6.424, 2.748, 5.583], [0.971, 6.355, 6.766], [3.856, 2.765, 8.251], [2.738, 6.323, 1.068], [0.547, 2.763, 0.078], [3.37, 5.089, 4.213], [5.495, 3.922, 3.428]], "H": [[9.821, 4.136, 8.542], [8.444, 7.169, 6.432], [1.361, 3.067, 9.756], [4.749, 2.113, 1.123], [9.599, 3.567, 6.702], [6.694, 6.768, 4.386], [8.805, 6.588, 4.502], [0.778, 3.828, 2.965], [0.247, 7.14, 6.923], [7.561, 5.189, 7.037], [5.524, 3.131, 6.084], [9.863, 4.229, 4.432], [9.272, 1.148, 5.966], [8.502, 0.683, 3.811], [0.904, 1.001, 5.223], [0.025, 1.956, 9.883], [6.195, 5.863, 7.888], [0.159, 4.82, 0.361], [10.151, 2.414, 3.289], [6.362, 1.497, 1.476], [4.234, 8.477, 2.788], [5.505, 3.976, 10.149], [2.082, 2.567, 1.605], [8.058, 2.223, 9.92]], "N": [[7.43, 9.61, 9.182], [9.642, 9.448, 7.535], [9.053, 7.301, 9.642], [1.796, 9.106, 6.125], [1.973, 0.622, 8.153], [1.248, 8.824, 9.161]], "Si": [[3.035, 1.519, 7.054], [5.872, 0.804, 5.365], [3.553, 8.967, 6.075], [9.127, 9.607, 1.9], [6.368, 8.326, 6.337], [6.943, 9.165, 3.351], [6.27, 9.109, 0.061], [0.976, 0.453, 1.532], [8.478, 8.502, 8.409], [0.517, 7.464, 9.858], [3.49, 9.776, 2.118], [3.519, 1.063, 4.03], [2.111, 10.202, 9.821], [8.208, 7.341, 1.085], [8.857, 10.096, 6.122], [6.858, 0.575, 8.172], [8.152, 5.644, 9.334], [1.064, 9.936, 4.736], [4.399, 7.759, 4.187], [1.038, 9.564, 7.631], [9.805, 7.536, 3.988]]}}, "structure_relaxed_by_dft": {"cubic_cell_side_angstrom": 10.334, "positions_angstrom": {"C": [[7.138, 4.767, 1.714], [4.934, 7.7, 8.604], [9.584, 9.264, 4.638], [1.175, 6.905, 4.303], [8.911, 3.801, 4.673], [4.698, 8.157, 7.382], [2.649, 5.859, 10.062], [9.095, 4.033, 9.299], [9.71, 7.751, 2.117], [7.645, 2.274, 7.872], [8.593, 9.909, 3.65], [5.376, 1.16, 1.473], [5.062, 0.242, 0.198], [6.304, 7.651, 4.548], [4.706, 2.022, 8.871], [8.746, 3.432, 6.022], [9.92, 3.917, 0.273], [3.633, 4.932, 9.627], [2.366, 4.599, 7.62], [1.048, 2.327, 1.434], [1.57, 5.717, 7.896], [7.296, 8.795, 1.518], [3.779, 6.049, 1.934], [1.555, 6.16, 9.233], [5.737, 6.127, 0.223], [8.229, 2.814, 8.992], [4.137, 3.962, 4.02], [3.49, 2.827, 4.582], [7.927, 3.67, 3.72], [3.979, 0.469, 5.865], [1.734, 7.0, 1.867], [7.206, 5.772, 0.592], [3.594, 10.205, 0.316], [2.542, 5.237, 5.333], [7.676, 7.31, 7.226], [2.005, 0.005, 3.161], [0.23, 3.116, 2.451], [7.256, 5.927, 7.742], [7.625, 2.808, 6.484], [0.575, 7.443, 1.343], [3.315, 4.103, 8.536], [4.752, 0.536, 2.742], [6.573, 3.365, 4.183], [5.892, 4.717, 2.284], [1.56, 6.263, 5.534], [8.218, 4.033, 2.309], [5.455, 7.456, 9.823], [2.503, 4.191, 6.26], [3.476, 6.367, 3.367], [4.959, 5.449, 1.428], [2.06, 6.855, 3.264], [2.769, 2.926, 5.801], [6.943, 10.051, 6.469], [5.41, 0.994, 9.246], [4.905, 4.866, 10.318], [9.402, 3.707, 1.699], [5.571, 10.102, 3.737], [6.445, 2.626, 5.521], [0.969, 6.384, 6.778], [3.837, 2.777, 8.272], [2.77, 6.38, 1.084], [0.583, 2.778, 0.055], [3.443, 5.176, 4.261], [5.514, 3.927, 3.446]], "H": [[9.854, 4.149, 8.514], [8.438, 7.164, 6.449], [1.398, 3.093, 9.736], [4.912, 2.129, 1.242], [9.604, 3.553, 6.677], [6.641, 6.608, 4.522], [8.823, 6.543, 4.518], [0.845, 3.929, 2.876], [0.191, 7.125, 6.927], [7.556, 5.155, 7.031], [5.542, 2.995, 6.034], [9.854, 4.257, 4.404], [9.216, 1.119, 5.96], [8.4, 0.647, 3.835], [0.82, 1.052, 5.179], [0.062, 1.973, 9.846], [6.175, 5.818, 7.875], [0.191, 4.839, 0.332], [10.248, 2.516, 3.313], [6.455, 1.343, 1.603], [4.1, 8.442, 2.51], [5.485, 3.952, 10.189], [2.124, 2.511, 1.569], [8.079, 2.226, 9.905]], "N": [[7.429, 9.6, 9.215], [9.598, 9.442, 7.538], [9.057, 7.281, 9.657], [1.741, 9.153, 6.111], [1.882, 0.679, 8.125], [1.233, 8.855, 9.137]], "Si": [[2.989, 1.562, 7.067], [5.806, 0.671, 5.367], [3.502, 8.996, 6.077], [9.092, 9.608, 1.897], [6.361, 8.264, 6.366], [6.945, 9.014, 3.366], [6.232, 9.106, 0.082], [0.938, 0.468, 1.519], [8.468, 8.489, 8.435], [0.539, 7.5, 9.866], [3.402, 9.797, 2.033], [3.475, 1.089, 4.001], [2.062, 10.265, 9.796], [8.236, 7.313, 1.075], [8.807, 10.063, 6.12], [6.867, 0.559, 8.188], [8.145, 5.614, 9.325], [1.007, 9.976, 4.708], [4.509, 8.052, 4.112], [0.989, 9.595, 7.618], [9.806, 7.52, 3.996]]}}, "run_times": ["melt and quenches on learned NEPs in LAMMPS, and an anneal on PET-MAD-S 1.6, 6 runs (114 to 116 atoms): 2,973 to 5,515 s each on 4 vCPUs (AMD EPYC, Intel Xeon).", "r²SCAN+rVV10 relaxation in VASP, 6 runs (114 to 116 atoms): 362 to 1,142 s each on 16 vCPUs (AMD EPYC, Intel Xeon).", "r²SCAN response to a field in VASP, 2 runs (116 atoms): 1,622 to 1,940 s each on 16 vCPUs (AMD EPYC, Intel Xeon).", "r²SCAN+rVV10 force constants in VASP, 2 runs (116 atoms): 712 to 819 s each on 16 vCPUs (AMD EPYC, Intel Xeon).", "r²SCAN+rVV10 elastic constants in VASP, 6 runs (114 to 116 atoms): 578 to 1,196 s each on 16 vCPUs (AMD EPYC, Intel Xeon).", "HSE06 levels in VASP, 4 runs (116 atoms): 74 to 97 s each on 16 vCPUs (AMD EPYC, Intel Xeon).", "r²SCAN optical spectrum in VASP, 4 runs (116 atoms): 315 to 481 s each on 16 vCPUs (AMD EPYC, Intel Xeon).", "r²SCAN response to a field in VASP, with no result, 2 runs: 4,586 to 7,652 s each on 16 vCPUs (AMD EPYC)."]}